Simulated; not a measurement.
{"formula": "Ba2YOsO6", "space_group": "Fm-3m", "property": "band gap and magnetic moments under pressure", "method": {"name": "r²SCAN, from cells of slightly less and more volume with the shape and atoms relaxed, at 0 K", "program": "dft", "known_error": "In our tests of r²SCAN on nine mostly stiff crystals without moments, the gap's dE/d ln V was on average 1.0 eV from the measured one and its dE/dP 7 meV per GPa, though a soft crystal's error per GPa can be many times that, and those tests say nothing of a magnet's slopes."}, "notes": ["The slopes leave out spin–orbit coupling, which can change them.", "The remaining notes are on the crystal's structure and ground state.", "The magnetic orders were compared without spin–orbit coupling, which is strong on Os, and can change which is lowest.", "r²SCAN can choose the wrong magnetic order, or give one to a crystal that really has none."], "caution": "The crystal's structure or ground state is in some doubt; see the notes after the results.", "values": {"gap_slope_with_pressure_meV_per_GPa": -12.9, "gap_slope_with_log_volume_eV": 1.98, "least_direct_gap_slope_with_log_volume_eV": 1.59, "log_moment_slope_with_log_volume": 0.18, "hydrostatic_bulk_modulus_GPa": 153}, "structure": {"cell": {"a": 8.372}, "sites": [["Ba", "8c", 0.25, 0.25, 0.25], ["Y", "4a", 0, 0, 0], ["Os", "4b", 0.5, 0.5, 0.5], ["O", "24e", 0.2653, 0, 0]], "relaxed_in": "r²SCAN", "starting_structure": "a calculated one from the Materials Project"}, "ground_state": {"method": "r²SCAN", "program": "dft", "energy_above_hull_meV_per_atom": 0, "band_gap_eV": 0.72, "band_gap_with_spin_orbit_eV": 0.74, "magnetic_order": "antiferromagnetic"}, "notes_on_the_results": {"notes": ["With 2% less and more volume (steps of 0.02 in ln V), and the shape and atoms relaxed, in the same magnetic order, the pressure changes by +3.20 and −2.92 GPa, which is a bulk modulus of 153 GPa.", "The r²SCAN gap changes by −41 meV when squeezed and by +38 meV when stretched, so dE/d ln V is 1.98 eV and dE/dP is −12.9 meV per GPa.", "The least direct gap changes by −33 meV when squeezed and by +31 meV when stretched, so its dE/d ln V is 1.59 eV and its dE/dP is −10.4 meV per GPa.", "The integral of the spin density's size, which is 0.29 μB per atom, changes by −0.37% when squeezed and by +0.35% when stretched, so d ln m/d ln V is 0.18.", "The remaining notes are on the crystal's structure and ground state.", "Without a U, the gap in r²SCAN of a compound with moments on an open d shell can be several times too narrow."]}, "run_times": {"this_property": ["r²SCAN relaxation in a fixed cell, 5 runs (20 atoms, 150 k-points, spin-polarised): from 11 s (1 step) to 19 s (3 steps) on 16 vCPUs (AMD EPYC), summing to 72 s.", "r²SCAN single point with band energies, 3 runs (20 atoms, 150 k-points, bands at 17 k-points, spin-polarised): 13 to 19 s each on 16 vCPUs (AMD EPYC), summing to 45 s.", "Together these used 31 vCPU-minutes."]}}